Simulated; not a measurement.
{"formula": "Ag4In3", "space_group": "I4/mmm", "property": "optical response and colour of a metal", "method": {"name": "r²SCAN", "program": "dft", "known_error": "In our tests on 21 metals, its reflectance near 633 nm missed the measured one by 4 percentage points in the median, but by 19 to 28 in copper, TiN and AuAl₂, and in an earlier test by 38 in VN."}, "notes": ["The spectrum is that of independent particles, without local fields or spin–orbit coupling. The free electrons' damping isn't calculated, but taken as 0.1 eV. The transitions between bands are smeared by 0.1 eV, and their lifetimes, which would smooth peaks and dips, are left out.", "A reflectance is a flat surface's at normal incidence, and the colour is that of its mirror reflection in daylight. They and ε are means over polarisations. The film is free-standing and has that mean ε, and the sunlight is AM1.5G. The sphere is far smaller than the wavelength, and a value for a range is a mean over photon energy. The dip is the lowest clear local minimum from 390 to 750 nm, and its place is only rough.", "r²SCAN puts the filled d bands of Ag too high, so any transitions from them begin too low, in a true metal by some tenths of an eV.", "The lowest plasmon is taken as the first energy at which ε₁ rises through zero with an ε₂ under 2, or under 5 if that zero is sharp. The strongest peak of energy loss can lie far higher. Over 8 eV ε₁ often grazes zero, so the plasmon can be many eV wide, and another zero could have counted. Its energy hasn't been tested against measurement."], "structure": {"cell": {"a": 3.659, "c": 20.95}, "sites": [["Ag", "4e", 0, 0, 0.1391], ["Ag", "4e", 0, 0, 0.429], ["In", "2a", 0, 0, 0], ["In", "4e", 0, 0, 0.2925]], "relaxed_in": "r²SCAN", "starting_structure": "a calculated one from the Alexandria database"}, "values": {"unscreened_plasma_energy_of_free_electrons_eV": 7.03, "least_unscreened_plasma_energy_over_polarisations_eV": 6.42, "polarisation_of_plasmon_and_onset": "across c", "lowest_plasmon_eV": 9.52, "interband_onset_eV": null, "reflectance_percent": {"450 nm": 78, "550 nm": 75, "633 nm": 77, "650 nm": 77}, "permittivity_at_633_nm": {"ε1": -20, "ε2": 20}, "dip_in_reflectance": {"wavelength_nm": 520, "reflectance_percent": 74}, "interband_ε2": {"0.5 eV": 110, "0.75 eV": 75, "1 eV": 41, "1.25 eV": 29, "1.5 eV": 26, "2 eV": 19, "3 eV": 7.8, "5 eV": 2.0}, "plasmonic_quality_−ε1/ε2_at_633_nm": 1.0, "colour_CIELAB": {"L*": 89, "a*": 2, "b*": -2, "C*": 3}, "sunlight_absorbed_by_an_opaque_piece_percent": 20, "daylight_through_a_10_nm_film_percent": 19, "width_of_hyperbolic_range_eV": 0.0, "absorption_of_a_small_sphere_in_water_um2_per_um3": {"400 to 700 nm": 9.0, "700 to 1350 nm": 2.5}, "mean_interband_ε2_from_800_to_2500_nm": 52}, "ground_state": {"method": "r²SCAN", "program": "dft", "energy_above_hull_meV_per_atom": 44, "magnetic_order": "none"}, "notes_on_the_results": {"notes": ["The free electrons' plasma energy is 7.03 eV (7.3 across c and 6.4 along c). The plasmon is given for light polarised across c, where the crystal conducts best. With the transitions between bands, the lowest plasmon lies at 9.52 eV, where that polarisation's ε₁ rises through zero and ε₂, with the free electrons' part, is 1.2.", "For light polarised across c, the ε₂ of the transitions between bands is already over 1 at 0.3 eV, the lowest energy that is looked at, so no onset is given. A clear window, in which it stays under 1 just above the plasmon, is looked for only where the plasmon lies under 5 eV.", "At 633 nm, by axis, ε is −24 + 15i across c and −12 + 29i along c. Depending on the polarisation, it reflects 82% across c and 68% along c, a contrast of 14 points.", "Between 0.5 and 5 eV, a small sphere of it in water absorbs with its most prominent peak at 4.85 eV, where its cross-section for each volume is 252 μm² per μm³ and ε is −3.2 + 1.8i for the polarisation that absorbs most. The sphere's plasmon needs ε₁ near −3.5 and a small ε₂."]}, "run_times": {"this_property": ["r²SCAN single point with independent-particle optics (7 atoms, 576 k-points, 100 bands, k·p interpolation between the k-points): 67 s on 4 vCPUs (AMD EPYC)."]}}